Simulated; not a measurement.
{"formula": "ScAlCO", "space_group": "P6_3mc", "property": "point defect", "of": {"defect": "N on C's site"}, "method": {"name": "r²SCAN supercell at one k-point, searched from several starting structures in PBEsol, relaxed in VASP, given its energies by single points in our DFT code, corrected for its size, and set against HSE06's band edges", "program": "VASP 6.6.1 for the supercells' structures, with our DFT code for their energies, our DFT code for the band edges and the permittivity, and pydefect 0.10.1 for the correction", "known_error": "Twenty donors' levels were 0.15 eV from measured ones on average, but the seven deeper than 0.1 eV were 0.4 off and the worst 1.4; formation energies were 0.5 eV off for Schottky and Frenkel pairs, nearly all in halides, and a like calculation of neutral oxygen vacancies was 0.8 eV off. All those tests but the oxygen vacancies' had VASP's energies for the supercells, and not our DFT code's. The cells weren't relaxed again in our DFT code, which would usually change the energies only slightly."}, "notes": ["Charges from +1 to −1 were calculated, in a supercell of 72 atoms whose images lie 9.7 Å apart. There, at one mean-value k-point, away from Γ, VASP relaxed ten defect structures with PBEsol, and then, with r²SCAN, the best at each charge that the defect held. A relaxation stops, often at its first step in the second functional, once it is predicted to gain under 4 meV more in the first or 8 meV in the second, and that gain is counted. One that runs out of steps may have up to 50 meV left. The size correction (after Kumagai and Oba) uses a static permittivity of 13 to 22 by axis.", "Only the nearest neighbours are listed, so longer bonds may be left out.", "The remaining notes are on the crystal's structure and ground state.", "The gap in r²SCAN is typically 20 to 30% too narrow, by our tests."], "caution": "Some of these results are doubtful; see the notes after them.", "structure": {"cell": {"a": 3.245, "c": 10.177}, "sites": [["Sc", "2b", "1/3", "2/3", 0], ["Al", "2a", 0, 0, 0.2167], ["C", "2b", "1/3", "2/3", 0.6381], ["O", "2a", 0, 0, 0.3932]], "relaxed_in": "r²SCAN", "starting_structure": "a calculated one from the Materials Project"}, "values": {"host_band_gap_eV": 2.17, "stable_charges": [1, 0], "further_charges_may_be_stable": true, "transition_levels": [{"charges": "+1/0", "above_valence_band_eV": 2.15, "below_conduction_band_eV": 0.02, "kind": "shallow donor"}], "formation_energy_with_fermi_level_at_valence_band_top_eV": {"+1": -0.97, "0": 1.18}, "formation_energy_with_fermi_level_in_mid_gap_eV": 0.11, "growth_for_these_energies": {"favours_the_defect": "most", "chemical_potentials_from_elements_at_0_K_eV": {"N": -3.07, "C": -0.65}, "in_equilibrium_with": ["solid Sc₂O₃ from the Materials Project", "solid AlN from the Materials Project", "solid ScAl₃ from the Materials Project", "solid Sc₆ON₅ from Alexandria"]}}, "ground_state": {"method": "r²SCAN", "program": "our DFT code", "energy_above_hull_meV_per_atom": 0, "magnetic_order": "none"}, "notes_on_the_results": {"notes": ["Aligned by the mean electrostatic potential, HSE06's valence-band top lies 0.36 eV below r²SCAN's, and its conduction-band bottom 0.29 eV above r²SCAN's, whose gap is 1.52 eV with the supercell's settings. Unless it is said below, a deep level stays put while those edges move, so its depth changes by that edge's shift.", "The formation energies and levels are from single points in our DFT code with r²SCAN, at the same k-point, on the structures that VASP relaxed: the perfect cell's and the defect's at charges of +1 and 0. The elements' energies are our DFT code's too, as the chemical potentials are. The structures, the spins, the orbitals that decide which states count and the band masses are VASP's. So are r²SCAN's own gap and band edges above.", "The level (+1/0) is shallow: no deeper state of its electron was found by a search that began in PBEsol, and a hydrogen-like model with a calculated band mass of 0.62 free-electron masses binds it by roughly 0.024 eV.", "At a charge of +1, it has 3 Al at 2.01 Å and 3 Sc at 2.45 Å, where C had 3 Al at 2.04 Å and 3 Sc at 2.34 Å.", "At a charge of −1 the extra electrons spread widely from each of the search's usual starting structures that settled in PBEsol, whose conduction band lies too low. So four distorted starting structures were relaxed again at a k-point where that band lies 0.30 eV higher. None gave a settled structure with those electrons localised in the gap. A DX centre isn't ruled out.", "N₂ and O₂ are taken as no richer than at 1000 K and 1 bar, and all else is at 0 K. With the Fermi level less than 0.97 eV above the valence-band top its energy is below zero, so it would form until it had pushed the Fermi level back."]}, "run_times": {"this_property": ["Our DFT code, r²SCAN single point, 4 runs: from 4 s (8 atoms, 147 k-points) to 40 s (72 atoms, 1 k-point, spin-polarised) on 4 vCPUs (Intel Xeon), summing to 81 s.", "Our DFT code, HSE06 single point with band energies (8 atoms, 147 k-points, bands at 2 k-points): 23 s on 16 vCPUs (AMD EPYC).", "Our DFT code, r²SCAN single point with band energies (8 atoms, 243 k-points, bands at 4 k-points): 5 s on 4 vCPUs (AMD EPYC).", "Our DFT code, r²SCAN DFPT Γ-point phonons, permittivity and Born charges with their ground state (8 atoms, 243 k-points, 576-point k-mesh for the density and further k-points of its own for the field's response): 21 s on 16 vCPUs (AMD EPYC).", "pydefect, finite-size charge corrections, 12 runs: 3 s each on 4 vCPUs (AMD EPYC), summing to 36 s.", "Its runs, timed or not, include those on the perfect crystal, and any on an element, but not those behind its hull of competing phases."]}}